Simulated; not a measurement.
{"formula": "PbFeO(BO3)", "space_group": "Pnma", "property": "relaxed structure and ground state", "method": {"name": "BLYP", "program": "dft", "in_general": "The crystal is relaxed with density functional theory in a plane-wave PAW code, using BLYP, a GGA functional, with spin. DFT starts from a learned potential's guess (PET-MAD or PET-OMat) where that lies near the starting structure, and from the starting structure too where the guess goes far. A few collinear magnetic orders are tried wherever a moment survives, and the relaxation keeps the starting symmetry unless such an order lowers it. All this is at 0 K, for perfectly ordered crystals, without zero-point energy, spin–orbit coupling, a Hubbard U or long-range dispersion forces.", "caveats": ["Spin–orbit coupling, which is left out, may narrow or close this gap. In our tests on 186 insulators with lead, pooled over methods from PBE and r²SCAN to hybrids and G₀W₀, it took 0.3 eV off the gap in the median, and up to 1.4."]}, "structure": {"cell": {"a": 7.482, "b": 6.102, "c": 8.504}, "sites": [["Pb", "4c", 0.0915, 0.25, 0.353], ["Fe", "4a", 0, 0, 0], ["B", "4c", 0.2785, 0.25, 0.7629], ["O", "4c", 0.1817, 0.25, 0.9012], ["O", "4c", 0.4099, 0.25, 0.3881], ["O", "8d", 0.1703, 0.5528, 0.1921]], "relaxed_in": "BLYP", "starting_structure": "a measured one from the Crystallography Open Database", "before_relaxation": {"space_group": "Pnma", "cell": {"a": 7.009, "b": 5.941, "c": 8.334}, "sites": [["Pb", "4c", 0.0562, 0.25, 0.357], ["Fe", "4a", 0, 0, 0], ["B", "4c", 0.28, 0.25, 0.7657], ["O", "4c", 0.182, 0.25, 0.9106], ["O", "4c", 0.3929, 0.25, 0.3845], ["O", "8d", 0.1697, 0.5494, 0.195]]}}, "values": {"volume_Å3_per_atom": 13.87, "density_g_per_cm3": 5.78, "formation_energy_eV_per_atom": -1.764, "band_gap_eV": 0.46, "least_direct_gap_eV": 0.46, "magnetic_order": "antiferromagnetic", "net_spin_moment_μB_per_formula_unit": 0.0, "largest_atomic_spin_moment_μB": 3.51}, "measured": ["Measured at an unlisted temperature: a = 7.009 Å, b = 5.941 Å and c = 8.334 Å (Park et al., Chemistry of Materials, 2003; COD 4000265). The relaxed volume is 11.9% larger. In the measured cell, the relaxed fractional coordinates put every atom within 0.25 Å of its measured place."], "notes_on_the_results": {"notes": ["Relaxed PbFeO(BO₃): space group Pnma, 28 atoms in the primitive cell, 13.87 Å³ per atom, 5.78 g/cm³", "Neighbours: Pb has 4 O (2 at 2.37, 1 at 2.40 and 1 at 2.46 Å) [PbO₄, all to one side, with angles of 70, 80, 102 and 131°]. Fe has 6 O (2 at 1.92, 2 at 2.10 and 2 at 2.21 Å) [FeO₆ octahedron, uneven bonds, angles 82 to 98°]. B has 3 O (1 at 1.38 and 2 at 1.40 Å). O1 has 1 B at 1.38 Å and 2 Fe at 2.21 Å. O2 has 2 Fe at 1.92 Å (105° apart) and 2 Pb at 2.40 and 2.46 Å. O3 has 1 B at 1.40 Å, 1 Fe at 2.10 Å (B–O–Fe 129°) and 1 Pb at 2.37 Å. The shortest Fe–Fe distance is 3.05 Å and Pb–Fe 3.44 Å.", "Formation energy: −1.764 eV per atom, from fcc Pb (space group Fm-3m), ferromagnetic bcc Fe (space group Im-3m), α-rhombohedral B (space group R-3m) and O₂ molecules.", "Magnetism: antiferromagnetic, with no net moment. Spins are opposed in all of the Fe–Fe pairs at 3.05 Å. The spins form alternating (010) layers, 3.1 Å apart. The moments within atomic spheres, whose radii are about 0.4 of each atom's shortest bond and so grow with it, are Fe ±3.51, O3 ±0.05 μB.", "This is the lowest state found from 13 collinear starts. On the structure relaxed from parallel spins, rougher runs with fewer k-points give the states these energies in meV per Fe, by the share of Fe–Fe pairs that are opposed: this order (all at 3.06 Å and none at 5.66 Å), −165; all at 3.06 Å and half at 5.66 Å, −153; all at 3.06 Å and all at 5.66 Å, −141; half at 3.06 Å and half at 5.66 Å, −103; parallel, 0. With each relaxed and with the full k-points, this state lies 187 meV per Fe below parallel spins. The list leaves out further states, from −95 up. In the list, the state at 0 is a metal.", "Band gap (BLYP): 0.46 eV, direct, at the zone-boundary point k = (0, 0.5, 0). Spin–orbit coupling, which is left out, may narrow or close this gap. In our tests on 186 insulators with lead, pooled over methods from PBE and r²SCAN to hybrids and G₀W₀, it took 0.3 eV off the gap in the median, and up to 1.4. Here k is in the reciprocal axes of the conventional cell."]}, "run_times": {"this_calculation": ["The learned potential PET-OMat, first guess at the structure, which DFT may not use (28 atoms): 12 s on 4 vCPUs (Intel Xeon).", "BLYP single point, 5 runs (28 atoms): from 9 s (48 k-points, light settings) to 20 s (36 k-points, spin-polarised) on 4 vCPUs (AMD EPYC), summing to 76 s.", "BLYP single point, 13 runs (spin-polarised): from 7 s (28 atoms, 48 k-points, light settings) to 21 s (28 atoms, 240 k-points) on 16 vCPUs, summing to 3.1 min.", "BLYP relaxation, 5 runs (28 atoms): from 13 s (120 k-points, 8 steps) to 71 s (48 k-points, spin-polarised, 7 steps) on 16 vCPUs, summing to 2.7 min.", "BLYP single point with band energies, 2 runs (28 atoms, 120 k-points, spin-polarised): 19 s (bands at 25 k-points) and 54 s (bands at 131 k-points) on 16 vCPUs (AMD EPYC).", "Together these used 2.0 vCPU-hours."]}}